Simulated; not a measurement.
{"formula": "C16H10CoN12", "space_group": "C2/m", "property": "magnetic ground state among collinear orders", "method": {"name": "r²SCAN+rVV10", "program": "dft", "known_error": "On insulators without a U in our tests, it told rightly whether a magnet has a net moment or is an antiferromagnet in 124 of 135, missed measured ordered moments by 0.4 μB on average, and gave an order to 9 of 22 that really have none. Its competing phases and elements may have used any of our builds. Put on one zero, their energies agreed within 0.13 meV per atom in nine of ten, but about one magnetic run in fifty ended in another state."}, "notes": ["The moments are spins alone, and a site's is that within a sphere whose radius is about 0.4 of its atom's shortest bond.", "A label such as N1 counts that element's sites, in the structure's order.", "Without a U, the gap in r²SCAN+rVV10 of a compound with moments on an open d shell can be several times too narrow."], "caution": "Some of these results are doubtful; see the notes after them.", "structure": {"cell": {"a": 16.987, "b": 7.157, "c": 7.893, "beta": 114.91}, "sites": [["Co", "2a", 0, 0, 0], ["C", "4i", 0.1243, 0, 0.5132], ["C", "4i", 0.1651, 0, 0.3919], ["C", "4i", 0.1774, 0, 0.7021], ["C", "4i", 0.256, 0, 0.4617], ["C", "4i", 0.2687, 0, 0.7702], ["C", "4i", 0.3102, 0, 0.6527], ["C", "8j", 0.0458, 0.345, 0.8012], ["N", "4i", 0.1326, 0, 0.2006], ["N", "4i", 0.1968, 0, 0.1513], ["N", "4i", 0.2708, 0, 0.3054], ["N", "4i", 0.4315, 0, 0.2531], ["N", "8j", 0.0274, 0.2027, 0.8461], ["H", "4i", 0.0543, 0, 0.4592], ["H", "4i", 0.1494, 0, 0.8025], ["H", "4i", 0.3068, 0, 0.92], ["H", "4i", 0.3285, 0, 0.2929], ["H", "4i", 0.3802, 0, 0.7055]], "relaxed_in": "r²SCAN+rVV10", "starting_structure": "a measured one from the Crystallography Open Database"}, "values": {"magnetic_order": "antiferromagnetic", "kind_of_order_is_decided_in_this_method": true, "net_moment_μB_per_formula_unit": 0.0, "site_moments_μB": {"Co": [2.58, -2.58], "N1": [0.03, -0.03]}, "list_of_orders": [{"order": "the ground state's order (spins opposed in all of the Co–Co pairs at 7.16 Å, all at 7.89 Å and half at 9.22 Å)", "energy_meV_per_magnetic_atom": -1.4}, {"order": "spins opposed in all of the Co–Co pairs at 7.16 Å, none at 7.89 Å and half at 9.22 Å", "energy_meV_per_magnetic_atom": -1.4}, {"order": "spins opposed in none of the Co–Co pairs at 7.16 Å, all at 7.89 Å and none at 9.22 Å", "energy_meV_per_magnetic_atom": 0.0}, {"order": "parallel spins", "energy_meV_per_magnetic_atom": 0}]}, "ground_state": {"method": "r²SCAN+rVV10", "program": "dft", "energy_above_hull_meV_per_atom": 283}, "notes_on_the_results": {"notes": ["By their coarse meshes of k-points, the list's energies can be several meV off.", "Its volume ends 5% smaller than in the measured structure from which it began. The calculation leaves out thermal and zero-point expansion.", "Spins are opposed in all of the Co–Co pairs at 7.16 Å and in all at 7.89 Å. The spins form alternating (1 1 −1) layers, 5.3 Å apart. With its spins parallel, the net moment is 3.00 μB per formula unit, which counts the spin outside the spheres too. The spins lie 7.2 Å or more apart and hardly couple, so they would be paramagnetic at all but the lowest temperatures.", "This is the lowest state found from seven collinear starts. The list's distances and energies, per Co, are from rougher runs with fewer k-points, on the structure relaxed from parallel spins. With the full k-points, and relaxed only where that promised a gain, this state lies 1.4 meV per Co below parallel spins. Relaxing this order promised next to no gain, so its structure is the one to which the parallel start relaxed. The list leaves out further states, from 0.0 up.", "Other spin states of Co were relaxed from the one that is given, of a net 3 μB per Co, with any net moment held. They kept its symmetry, so another distortion could lower them. The state of 1 μB lies 58 meV per Co higher."]}}